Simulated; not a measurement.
{"formula": "ZrC0.5N0.5", "space_group": "Fm-3m", "property": "random alloy", "of": {"alloy": "ZrC1-xNx", "x": 0.5}, "method": {"name": "r²SCAN on a special quasirandom cell of 60 atoms, at 0 K and without the entropy of mixing", "program": "The DFT code, and icet 4.0 for the arrangement", "known_error": "We have no test on such alloys, and in our tests on eight alloys of two metals, the mixing energy missed the measured or fitted one by 17 meV per atom on average, and by 48 in Cu–Au."}, "notes": ["Neither end member was found to have moments, and the cell was calculated without spin.", "The distances are means over each shared site's 6 nearest atoms.", "The formation energy is relative to ω-Zr (lower in r²SCAN than its usual form), graphite and N₂ molecules."], "caution": "Some of these results are doubtful; see the notes after them.", "values": {"mixing_energy_meV_per_atom": -54.0, "interaction_parameter_eV_per_shared_site": -0.432, "formation_energy_eV_per_atom": -1.524, "density_g_per_cm3": 6.88, "volume_Å3_per_atom": 12.58, "volume_above_vegards_law_percent": 0.1, "mean_nearest_neighbour_distances_Å": {"Zr–C": 2.32, "Zr–N": 2.33}}, "structure": {"cell": {"a": 4.651}, "sites": [["Zr", "4a", 0, 0, 0], [{"C": 0.5, "N": 0.5}, "4b", 0.5, 0.5, 0.5]], "relaxed_in": "r²SCAN", "starting_structure": "one between the relaxed ZrC and ZrN, both begun in the structure of ZrC, which is a measured one from the Crystallography Open Database"}, "ground_state": {"method": "r²SCAN", "program": "dft", "energy_above_hull_meV_per_atom": 10}, "notes_on_the_results": {"notes": ["Among measured and predicted phases the hull is of Zr2CN (I4_1/amd), and lies 64 meV per atom below the end members in this structure, from which the mixing energy is taken.", "The mixing energy takes the end members on the cell's own k-points, and would be −54.0 meV per atom with them on their usual meshes. In our tests on small cells of metals, the k-points left errors of up to 4 meV per atom in the mixing energy.", "The structure is the supercell's average, in ZrC's symmetry, and the atoms lie up to 0.07 Å from its sites. A learned potential took the relaxation's first steps, and DFT finished it.", "The crystal lies 10 meV per atom above another structure of this formula, one from our own calculations in space group I4_1/amd. That structure has a formation energy of −1.534 eV per atom and 12.6 Å³ per atom, and is listed with 8 atoms in its primitive cell. On its own mesh of k-points, that structure's gap is zero in r²SCAN."]}, "run_times": {"this_property": ["r²SCAN single point, 10 runs (2 atoms): from 2 s (2,000 k-points, spin-polarised, light settings) to 18 s (4,500 k-points) on 4 vCPUs, summing to 61 s.", "r²SCAN single point (60 atoms, 150 k-points): 3.6 min on 16 vCPUs (AMD EPYC).", "r²SCAN relaxation, 4 runs (2 atoms): from 6 s (20×20×20 k-mesh, 4 steps) to 9 s (20×20×20 k-mesh, 5 steps) on 4 vCPUs, summing to 30 s.", "r²SCAN relaxation (60 atoms, 4×4×4 k-mesh, 5 steps): 2.5 min on 16 vCPUs (AMD EPYC).", "r²SCAN single point with band energies, 2 runs (2 atoms, 12×12×12 k-mesh, bands at 256 k-points): 3 to 6 s each on 4 vCPUs (AMD EPYC).", "The learned potential PET-MAD, first guess at the structure, which DFT may not use (2 atoms): 10 s on 4 vCPUs (AMD EPYC).", "The learned potential PET-MAD, relaxations of the shaken end members, with the choice of their supercell (60 atoms): 30 s on 4 vCPUs (Intel Xeon).", "icet and the learned potential PET-MAD, search for a special quasirandom structure, and its relaxation to start DFT from (60 atoms): 21 s on 4 vCPUs (Intel Xeon).", "Together these used 1.8 vCPU-hours.", "Its runs, timed or not, include those on its pure end members."]}}